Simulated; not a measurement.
{"formula": "MgAl2C2", "space_group": "P-3m1", "property": "point defect", "of": {"defect": "Al on Mg's site"}, "method": {"name": "r²SCAN supercell at one k-point, searched from several starting structures in PBEsol, corrected for its size, and set against HSE06's band edges", "program": "VASP 6.6.1, with our DFT code for the band edges and the permittivity, and pydefect 0.10.1 for the correction", "known_error": "This sort of defect wasn't checked systematically, but donors' levels deeper than 0.1 eV were 0.4 eV from measured ones on average, and anion vacancies' 0.6 eV; formation energies were 0.5 eV off for Schottky and Frenkel pairs, nearly all in halides, and a like calculation of neutral oxygen vacancies was 0.8 eV off."}, "notes": ["Charges from +1 to −1 were calculated, in a supercell of 90 atoms whose images lie 10.1 Å apart. There, at one mean-value k-point, away from Γ, VASP relaxed ten defect structures with PBEsol, and then, with r²SCAN, the best at each charge that the defect held. A relaxation stops, often at its first step in the second functional, once it is predicted to gain under 4 meV more in the first or 8 meV in the second, and that gain is counted. One that runs out of steps may have up to 50 meV left. The size correction (after Kumagai and Oba) uses a static permittivity of 15 to 30 by axis.", "Aligned by the mean electrostatic potential, HSE06's valence-band top lies 0.42 eV below r²SCAN's, and its conduction-band bottom 0.04 eV below r²SCAN's, whose gap is 2.12 eV with the supercell's settings. Unless it is said below, a deep level stays put while those edges move, so its depth changes by that edge's shift.", "The remaining notes are on the crystal's structure and ground state.", "The gap in r²SCAN is typically 20 to 30% too narrow, by our tests."], "caution": "Some of these results are doubtful; see the notes after them.", "structure": {"cell": {"a": 3.373, "c": 5.785}, "sites": [["Mg", "1a", 0, 0, 0], ["Al", "2d", "1/3", "2/3", 0.3506], ["C", "2d", "1/3", "2/3", 0.7296]], "relaxed_in": "r²SCAN", "starting_structure": "a measured one from the Crystallography Open Database"}, "values": {"host_band_gap_eV": 2.49, "stable_charges": [1, 0], "transition_levels": [{"charges": "+1/0", "above_valence_band_eV": 2.48, "below_conduction_band_eV": 0.01, "kind": "shallow donor"}], "formation_energy_with_fermi_level_at_valence_band_top_eV": {"+1": 0.13, "0": 2.61}, "formation_energy_with_fermi_level_in_mid_gap_eV": 1.38, "growth_for_these_energies": {"favours_the_defect": "most", "chemical_potentials_from_elements_at_0_K_eV": {"Al": -0.12, "Mg": 0.0}, "in_equilibrium_with": ["elemental Mg", "solid Al₄C₃ from the Materials Project"]}, "opposite_growth": {"chemical_potentials_from_elements_at_0_K_eV": {"Al": -0.47, "Mg": 0.0}, "in_equilibrium_with": ["elemental C", "elemental Mg"], "adds_to_formation_energy_eV": 0.35}}, "ground_state": {"method": "r²SCAN", "program": "our DFT code", "energy_above_hull_meV_per_atom": 0, "magnetic_order": "none"}, "notes_on_the_results": {"notes": ["The level (+1/0) is shallow: no deeper state of its electron was found by a search that began in PBEsol, and a hydrogen-like model with a calculated band mass of 0.37 free-electron masses binds it by roughly 0.014 eV.", "At a charge of +1, it has 6 C at 2.38 to 2.46 Å and 6 Al at 2.80 to 2.82 Å, where Mg had 6 C at 2.50 Å and 6 Al at 2.81 Å.", "At a charge of −1 the extra electrons spread widely from each of the search's usual starting structures that settled in PBEsol, whose conduction band lies too low. So four distorted starting structures were relaxed again at a k-point where that band lies 0.37 eV higher. None gave a settled structure with those electrons localised in the gap. A DX centre isn't ruled out.", "Only the nearest neighbours are listed, so longer bonds may be left out. HSE06 often makes so wide a gap too narrow, by a few tenths of an eV or, in the widest, by over 2 eV, so levels may lie further from one edge or both than is given, and one just inside the true gap may be missed. The edges' error also passes into the formation energies of charged states, and of those with a shallow or localised carrier."]}, "run_times": {"this_property": ["Our DFT code, r²SCAN single point (5 atoms, 196 k-points): 5 s on 4 vCPUs (AMD EPYC).", "Our DFT code, HSE06 single point with band energies (5 atoms, 196 k-points, bands at 3 k-points): 16 s on 16 vCPUs (AMD EPYC).", "Our DFT code, r²SCAN single point with band energies (5 atoms, 375 k-points, bands at 4 k-points): 3 s on 4 vCPUs (Intel Xeon 6975P-C).", "Our DFT code, r²SCAN DFPT Γ-point phonons, permittivity and Born charges with their ground state (5 atoms, 196 k-points, further k-points of its own for the field's response): 10 s on 4 vCPUs (AMD EPYC 9R45).", "pydefect, finite-size charge corrections, 9 runs: 2 to 3 s each on 4 vCPUs, summing to 26 s.", "Its runs, timed or not, include those on the perfect crystal, and any on an element, but not those behind its hull of competing phases."]}}